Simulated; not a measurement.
{"formula": "Ba2CuAu6Bi", "space_group": "C2/m", "property": "Bader charges", "method": {"name": "r²SCAN, with Bader's analysis of the density", "program": "our DFT code", "known_error": "In our tests on over 100 crystals, our DFT code's and VASP's mean charges of an element differed by 0.01 e in the median, and by about 0.3 e at most, in perchlorates, where our DFT code's match a calculation with all the electrons."}, "notes": ["Sites are numbered by element in the order of the structure's list, and are given only where an element's atoms differ by 0.05 e or more.", "A Bader charge is not an oxidation state: in a salt it's usually smaller, and in an alloy it also counts how the atoms share the space.", "Our own script averages the atoms' charges, and gives any maximum of the density on a bond between two like atoms of a non-metal or metalloid to those atoms.", "Electrons between the atoms, as in an electride, count as an atom's unless the density has a maximum there.", "The values leave out spin–orbit coupling."], "values": {"mean_charges_e": {"Ba": 1.41, "Cu": 0.24, "Au": -0.51, "Bi": 0.0}, "charges_of_unlike_sites_e": {"Au1": -0.47, "Au2": -0.53}, "mean_basin_volumes_Å3": {"Ba": 27.7, "Cu": 14.9, "Au": 26.3, "Bi": 31.1}}, "structure": {"cell": {"a": 13.789, "b": 5.592, "c": 9.461, "beta": 134.66}, "sites": [["Ba", "4i", 0.2485, 0, 0.7865], ["Cu", "2a", 0, 0, 0], ["Au", "4i", 0.242, 0, 0.3967], ["Au", "8j", 0.0061, 0.2506, 0.2321], ["Bi", "2d", 0, 0.5, 0.5]], "relaxed_in": "r²SCAN", "starting_structure": "a calculated one from the Alexandria database"}, "ground_state": {"method": "r²SCAN", "program": "our DFT code", "energy_above_hull_meV_per_atom": 122, "magnetic_order": "none"}, "run_times": {"this_property": ["Our DFT code, r²SCAN single point with Bader charges (10 atoms, 360 k-points): 34 s on 16 vCPUs (Intel Xeon)."]}}